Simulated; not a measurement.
{"formula": "Rb5CuO2(CO3)", "space_group": "Pmm2", "property": "refractive index and optical absorption", "method": {"name": "r²SCAN by independent particles, moved to HSE06's gap, without excitons, local fields, phonons or spin–orbit coupling", "program": "dft", "known_error": "In our tests on 54 crystals with direct gaps over 1.2 eV, it missed the refractive index measured below the gap by 3% on average, while Abbe numbers were about a quarter too high, and absorption near the edge was often only half the measured."}, "notes": ["The onsets share the error of HSE06's gap. In our tests on 80 compounds of Cu or Ag, HSE06 missed the measured gap by 0.35 eV on average, and was usually too narrow.", "The remaining notes are on the crystal's structure and ground state.", "r²SCAN binds monovalent Cu in oxides too weakly against divalent Cu and the metal, by about 0.1 eV for each Cu atom in our test against measurement. So it makes Cu₂O unstable against CuO and Cu, though the real one is stable.", "r²SCAN puts Cu's and Ag's filled d levels too high, so such a compound's gap is typically 0.8 to 1.5 eV too narrow, and can close."], "caution": "Some of these results are doubtful; see the notes after them.", "values": {"refractive_index_at_long_wavelengths": 1.62, "electronic_permittivity": 2.61, "refractive_index_at_589_nm": 1.66, "refractive_index_at_589_nm_by_polarisation": {"along a": 1.61, "along b": 1.69, "along c": 1.67}, "birefringence_at_long_wavelengths": 0.074, "birefringence_at_589_nm": 0.086, "abbe_number": null, "onset_of_direct_absorption_at_1_per_μm_eV": 2.99, "onset_above_band_gap_eV": 0.79, "onset_of_direct_absorption_at_10_per_μm_eV": 4.11, "direct_absorption_at_589_nm_per_μm": 0, "efficiency_of_an_ideal_solar_cell_0.5_μm_thick_by_direct_absorption_percent": 4.1}, "structure": {"cell": {"a": 5.439, "b": 9.228, "c": 5.639}, "sites": [["Rb", "1a", 0, 0, 0], ["Rb", "2g", 0, 0.2685, 0.4732], ["Rb", "2h", 0.5, 0.2718, 0.9656], ["Cu", "1b", 0, 0.5, 0.9722], ["C", "1c", 0.5, 0, 0.5178], ["O", "1c", 0.5, 0, 0.7475], ["O", "2g", 0, 0.3063, 0.9729], ["O", "2h", 0.5, 0.1219, 0.404]], "relaxed_in": "r²SCAN", "starting_structure": "a calculated one, made by putting other elements into a structure from the Materials Project or the Crystallography Open Database and relaxing it with the learned potential PET-OMat"}, "ground_state": {"method": "r²SCAN", "program": "dft", "energy_above_hull_meV_per_atom": 42, "magnetic_order": "none"}, "notes_on_the_results": {"notes": ["Every transition is moved up by 1.13 eV, which makes the least direct gap 2.21 eV, as in HSE06. That is also its band gap, to within 0.02 eV.", "The transition across r²SCAN's least direct gap, at Γ, is forbidden or nearly so: its Kane energy 2|p|²/m is under 0.01 eV. No transition at that point up to 3.0 eV higher has a mean Kane energy of 1 eV.", "Direct absorption that is under 1 per μm, but can still matter in a thick piece, begins at the least direct gap of 2.21 eV.", "Some polarisation reaches 1 per μm at 2.86 eV, and at 3.97 eV all of them do, a spread of 1.11 eV. By axis, it is first reached at 3.83 eV along a, 2.86 eV along b and 3.97 eV along c. In between, the strongest absorption falls back to 1.2 per μm, at 3.84 eV.", "Up to 9 eV, the mean ε₂, smoothed by 0.1 eV, has peaks of 1.8 at 4.4 eV, 1.4 at 6.6 eV and 2.5 at 8.8 eV.", "The mean index rises by 0.0400 from 656 to 486 nm, for an Abbe number of 16.5, which doesn't count, since the crystal absorbs at or near those wavelengths.", "Sunlight (AM1.5G) offers 10.8 mA/cm² above the band gap of 2.19 eV, of which a film 500 nm thick on a mirror, with no reflection at its front, absorbs 2.4. With only the radiative loss of a perfect absorber with that gap, a film's efficiency would be 4.1%. That is as uncertain as the absorption near the edge.", "The shift exceeds the gap that it corrects, so the strength of the absorption near the edge is uncertain."]}, "run_times": {"this_property": ["HSE06 single point with band energies (12 atoms, 75 k-points, bands at 7 k-points): 37 s on 16 vCPUs (Intel Xeon).", "r²SCAN single point with independent-particle optics (12 atoms, 75 k-points, 102 bands, k·p interpolation between the k-points): 95 s on 4 vCPUs (Intel Xeon).", "r²SCAN single point with independent-particle optics (12 atoms, 75 k-points, 1 k-point for the optics, 18 empty bands): 38 s on 4 vCPUs (Intel Xeon).", "Together these used 19 vCPU-minutes."]}}